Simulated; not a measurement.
{"formula": "C6H10N20O6", "space_group": "P-1", "property": "effective masses", "method": {"name": "r²SCAN+rVV10 without spin–orbit coupling or phonons, as the bare bands' conductivity masses, averaged over each edge's carriers at 300 K", "program": "The DFT code and BoltzTraP2 26.3.1"}, "notes": ["A carrier's mass is the harmonic mean over directions.", "The distance to the next band is the least at one k-point, among the states within 0.1 eV of the edge.", "A density-of-states mass gives the effective density of states at 300 K, and can lie under the conductivity mass where a band isn't parabolic.", "Values are capped at 50 mₑ. A heavier mass is only rough, and the interpolation's noise can make it far too light.", "Coordinates of k are in the reciprocal axes of the conventional cell."], "caution": "The crystal's structure or ground state is in some doubt; see the notes after the results.", "values": {"electron_mass_mₑ": 19, "electron_masses_by_direction_mₑ": {"at 19° from the normal to the bc plane": 10, "at 5° from b": 25, "at 2° from the normal to the ab plane": "over 50"}, "electron_density_of_states_mass_mₑ": 12, "effective_density_of_conduction_states_at_300_K_per_cm3": 1.1e+21, "conduction_bottom_at": "zone-boundary point k = (0.5, 0, 0.5)", "distance_to_the_next_conduction_band_eV": 0.06, "hole_mass_mₑ": 11, "hole_masses_by_direction_mₑ": {"at 6° from [1−10]": 4.3, "at 9° from the normal to the ab plane": 29, "at 16° from [110]": "over 50"}, "hole_density_of_states_mass_mₑ": 9.1, "effective_density_of_valence_states_at_300_K_per_cm3": 6.8e+20, "valence_top_at": "zone-boundary point k = (0.5, 0, 0)", "distance_to_the_next_valence_band_eV": 0.29}, "structure": {"cell": {"a": 6.608, "b": 8.267, "c": 8.414, "alpha": 86.25, "beta": 70.73, "gamma": 67.4}, "sites": [["C", "2i", 0.0372, 0.4145, 0.4604], ["C", "2i", 0.224, 0.6025, 0.0116], ["C", "2i", 0.2664, 0.1498, 0.3425], ["H", "2i", 0.0166, 0.8972, 0.6818], ["H", "2i", 0.4124, 0.3399, 0.562], ["H", "2i", 0.3939, 0.001, 0.7086], ["H", "2i", 0.4468, 0.9038, 0.2275], ["H", "2i", 0.4831, 0.6205, 0.6382], ["O", "2i", 0.0901, 0.0702, 0.7008], ["O", "2i", 0.2272, 0.3269, 0.0239], ["O", "2i", 0.4474, 0.3923, 0.795], ["N", "2i", 0.0481, 0.1879, 0.3492], ["N", "2i", 0.0497, 0.8201, 0.1752], ["N", "2i", 0.0601, 0.6591, 0.1625], ["N", "2i", 0.0969, 0.6484, 0.576], ["N", "2i", 0.202, 0.8602, 0.041], ["N", "2i", 0.264, 0.2943, 0.4122], ["N", "2i", 0.3026, 0.43, 0.9393], ["N", "2i", 0.3114, 0.719, 0.9366], ["N", "2i", 0.4522, 0.006, 0.283], ["N", "2i", 0.4594, 0.2957, 0.44]], "relaxed_in": "r²SCAN+rVV10", "starting_structure": "a measured one from the Crystallography Open Database"}, "ground_state": {"method": "r²SCAN+rVV10", "program": "dft", "energy_above_hull_meV_per_atom": 489, "magnetic_order": "none"}, "notes_on_the_results": {"notes": ["Electrons, whose edge lies at the zone-boundary point k = (0.5, 0, 0.5): 10.3 mₑ at 19° from the normal to the bc plane, 25.2 at 5° from b and 59 at 2° from the normal to the ab plane, with a harmonic mean of 19.5. Their density-of-states mass, with all bands and valleys, is 12.3 mₑ. At the edge's own wavevector, the next band lies 0.25 eV higher. Among the states within 0.1 eV of the edge, that vertical distance falls to about 0.06 eV.", "Holes, whose edge lies at the zone-boundary point k = (0.5, 0, 0): 4.34 mₑ at 6° from [1−10], 29.4 at 9° from the normal to the ab plane and 64 at 16° from [110], with a harmonic mean of 10.7. Their density-of-states mass, with all bands and valleys, is 9.06 mₑ. At the edge's own wavevector, the next band lies 0.50 eV lower. Among the states within 0.1 eV of the edge, that vertical distance falls to about 0.29 eV.", "The remaining notes are on the crystal's structure and ground state.", "In our tests on crystals of molecules, so narrow a gap in r²SCAN+rVV10 was typically 25 to 40% narrower than HSE06's, which may itself be too narrow."], "on_the_method": {"known_error": "We have no test on crystals of molecules or on bands as narrow as its electrons' and holes', whose masses depend strongly on the functional, and whose real carriers often hop as small polarons."}}, "run_times": {"this_property": ["r²SCAN+rVV10 single point with band energies, 4 runs (42 atoms, 36 k-points): from 17 s (bands at 76 k-points) to 35 s (bands at 320 k-points) on 16 vCPUs (AMD EPYC), summing to 1.8 min.", "BoltzTraP2, band interpolation and Boltzmann transport (42 atoms, 5 bands, 338 irreducible k-points): 3 s on 4 vCPUs (AMD EPYC).", "Together these used 29 vCPU-minutes."]}}